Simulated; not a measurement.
{"formula": "LaFeNiAs2", "space_group": "I-4m2", "property": "electric field gradients and quadrupole couplings", "method": {"name": "r²SCAN", "program": "our DFT code", "known_error": "In our tests on 74 crystals, none a known magnet or with a U, 83 quadrupole couplings lay typically 10% from the measured ones, but small ones can be far off, and in four salts with nearly degenerate d orbitals Fe's Mössbauer splittings were mostly 1.6 to 3 times too large."}, "notes": ["The gradients are for atoms at rest. Vzz is the tensor's principal value of largest size. A coupling is the size of eQVzz/h, for the isotope's tabulated quadrupole moment Q (Stone, IAEA, INDC(NDS)-0833, 2021).", "The gradient at Ni is less sure than the known error says. In our repeats of gradients over 0.3 × 10²¹ V/m² that passed our other checks, our DFT code's and VASP's sizes differed by over a quarter at 17 of 48 sites of Ni and 12 of 44 of Ir, against 4% of all others.", "The gradients are those of the magnetic state, whose order, uneven filling of the orbitals or slight distortion can give a site a gradient or an asymmetry that the structure's symmetry forbids. Where it makes a site's atoms differ, the largest is given. An NQR line leaves out the hyperfine field of that order, which would split it.", "The remaining notes are on the crystal's structure and ground state.", "r²SCAN puts the magnetic metals Cr, Fe and Co too low in energy beside many of their compounds, so one that has been made can seem unstable, most of all where that element is among its competing phases.", "r²SCAN can give a metal moments that are too large, or that the real one lacks, and can choose the wrong order."], "caution": "Some of these results are doubtful; see the notes after them.", "structure": {"cell": {"a": 4.012, "c": 11.307}, "sites": [["La", "2a", 0, 0, 0], ["Fe", "2c", 0, 0.5, 0.25], ["Ni", "2d", 0, 0.5, 0.75], ["As", "4e", 0, 0, 0.361]], "relaxed_in": "r²SCAN", "starting_structure": "a calculated one from the Alexandria database"}, "values": {"sites": {"La": {"Vzz_1e21_V_per_m2": -0.59, "asymmetry": 0.33, "isotope": "139La", "quadrupole_coupling_size_MHz": 2.96, "highest_NQR_line_MHz": 0.627}, "Fe": {"Vzz_1e21_V_per_m2": 3.58, "asymmetry": 0.02}, "Ni": {"Vzz_1e21_V_per_m2": 0.28, "asymmetry": 0.19, "isotope": "61Ni", "quadrupole_coupling_size_MHz": 1.09, "highest_NQR_line_MHz": 0.547}, "As": {"Vzz_1e21_V_per_m2": 5.89, "asymmetry": 0.32, "Vzz_axis": "along c", "isotope": "75As", "quadrupole_coupling_size_MHz": 44.3, "highest_NQR_line_MHz": 22.5}}}, "ground_state": {"method": "r²SCAN", "program": "our DFT code", "energy_above_hull_meV_per_atom": 46, "magnetic_order": "antiferromagnetic"}, "repeats": [{"of": "a calculation of field gradients", "report": ["Electric field gradients at As, by VASP in r²SCAN, for the crystal at rest. Vzz is the tensor's principal value of largest size, in 10²¹ V/m², and η its asymmetry. C_Q is the size of eQVzz/h, for ⁷⁵As, which has spin 3/2 and Q = +311 mb. Every atom is held where it was in our DFT code's calculation of the field gradients.", "As: Vzz = +5.59 along c and η = 0.34, so ⁷⁵As has C_Q = 42.0 MHz and its NQR line at 21.4 MHz.", "Vzz at other sites: La −0.70, Fe +3.43, Ni +0.38.", "In our tests in r²SCAN, gradients of over 10²¹ V/m² differed between the two codes by 2.5% in the median, and by 14% or more at one site in ten.", "The number of sites follows from the structure, which the repeat holds, so it isn't checked."]}], "notes_on_the_results": {"notes": ["By Löwdin's projections, As's p orbital along the axis of Vzz holds 1.25 electrons, and the two across it 1.33 each on average. These counts move charge from anions to cations, so they compare only between sites with like neighbours, and to about 0.03 electron. In our tests an imbalance of under 0.2 electron followed the gradient poorly.", "At La, Fe and Ni, a coarser mesh of k-points may change the gradient by up to a quarter, or by 0.04 × 10²¹ V/m² where it is small."]}, "run_times": {"this_property": ["Our DFT code, r²SCAN single point with electric field gradients, 2 runs (10 atoms, spin-polarised): 1.9 min (1,152 k-points) and 3.6 min (2,160 k-points) on 16 vCPUs (AMD EPYC).", "Our DFT code, r²SCAN single point (10 atoms, 560 k-points, spin-polarised): 84 s on 16 vCPUs (AMD EPYC).", "Together these used 1.8 vCPU-hours."]}}